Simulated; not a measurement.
{"formula": "TaPd", "space_group": "P4/nmm", "property": "plasma frequency and Fermi velocity", "method": {"name": "r²SCAN", "program": "The DFT code and BoltzTraP2 26.3.1", "known_error": "In our tests on 28 metals, its plasma frequencies missed the measured ones by 13% in the median and were mostly too high, most of all in the magnets Fe and FeSn, at 1.7 and 2.6 times the measured."}, "notes": ["BoltzTraP2 interpolated the bands from 288 irreducible k-points. The sums over the Fermi surface are at 300 K, without spin–orbit coupling. The plasma frequency is Drude's, unscreened. All electrons are taken to have one mean free path λ, which isn't calculated. Correlations that make electrons heavier are left out."], "values": {"plasma_frequency_eV": 4.94, "rms_fermi_velocity_1e5_m_per_s": 5.62, "resistivity_times_mean_free_path_1e-16_ohm_m2": 12.1, "lowest_plasma_frequency_eV": 3.73, "highest_plasma_frequency_eV": 5.44, "resistivity_times_mean_free_path_along_best_axis_1e-16_ohm_m2": 10.0, "resistivity_times_mean_free_path_along_worst_axis_1e-16_ohm_m2": 20.6}, "structure": {"origin_choice": 2, "cell": {"a": 3.287, "c": 6.068}, "sites": [["Ta", "2c", 0.25, 0.25, 0.1446], ["Pd", "2c", 0.25, 0.25, 0.6307]], "relaxed_in": "r²SCAN", "starting_structure": "a calculated one from the Materials Project"}, "ground_state": {"method": "r²SCAN", "program": "dft", "energy_above_hull_meV_per_atom": 0, "magnetic_order": "none"}, "notes_on_the_results": {"notes": ["The plasma frequency is 5.44 eV in the ab plane and 3.73 along c, with a root mean square of 4.94.", "The resistivity times λ is 10.0 × 10⁻¹⁶ Ω m² in the ab plane and 20.6 along c, with a harmonic mean of 12.1."]}, "run_times": {"this_property": ["r²SCAN single point with band energies, 3 runs (4 atoms, 648 k-points): from 9 s (bands at 126 k-points) to 21 s (bands at 320 k-points) on 4 vCPUs, summing to 42 s.", "BoltzTraP2, band interpolation and Boltzmann transport, 2 runs (4 atoms, 3 bands): 7 s (126 irreducible k-points) and 8 s (288 irreducible k-points) on 4 vCPUs (AMD EPYC).", "Together these used 3.8 vCPU-minutes."]}}